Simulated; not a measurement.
{"material": "amorphous Si₀.₇Ti₀.₃O₂ on GaN", "family": "amorphous insulators on GaN and silicon carbide", "design": {"channel": "GaN", "host": "Si", "guest": "Ti", "share": 0.3, "nitrogen": 0}, "what": "one cell of amorphous Si₀.₇Ti₀.₃O₂", "formula": "Ti11O74Si26", "method": "Quenched from the melt with the learned potential PET-MAD, which also gave the vibrations, and relaxed with its cell in r²SCAN (our DFT code). The gap with vibrations is from one snapshot, so its difference from the gap at rest is noisy. A gap is at Γ. It passes over one filled level for every 20 anions, and up to as many empty ones that are spread over fewer than ten atoms. The optical permittivity is from r²SCAN in VASP.", "check_against_measurements": {"summary": "Barriers for holes were compared with 18 photoemission values from three groups, mostly of simple oxides on GaN. A change of insulator within one group's values was 0.63 eV off, against 1.03 eV for predicting no change, but among the metal oxides alone it was hardly better than predicting no change. Barriers for electrons failed the same check (1.6 eV off, no better than no change), and oxynitrides, the interface's own dipole and the other properties are unchecked.", "properties": {"barrier for holes": {"bar": "missed, with an error in a change of 0.63 eV, where 0.5 was allowed and predicting no change gives 1.03", "least_change_taken_as_resolved": "0.65 eV"}}, "failed": {"barrier for electrons": "an error in a change of 1.63 eV, against a bar of 0.50 and 1.60 for predicting no change"}}, "known_limit": "Against 12 measured cases on GaN and SiC, ten of this method's conduction edges were within about 0.8 eV, as often high as low. MgO's was about 3 eV too low, and that of an oxide of Al and Ti 1.5 eV too high. So a change in the barrier for electrons between insulators was no better than predicting none.", "caveats": ["By our own rule, a cell is partly crystallised if its cations' strongest Bragg peak is over half a perfect crystal's. Glassy ones have 0.15 to 0.4 of it, and some lie between.", "The hybrid's gaps of these glasses can miss those of real films by about 2 eV either way. Silica's is 9.9 eV against a measured 8.9 (Afanas'ev and Stesmans, 2000), and MgO's barriers on GaN are 2.3 eV for holes and 0.1 for electrons, against a measured 1.2 and 2.8 (Supardan and colleagues, 2019)."], "quench_ps": 13.8, "partly_crystallised": false, "density_g_cm3": 2.403, "optical_permittivity_zz": 2.515, "gap_ev": {"r2scan": 4.092, "hse06": 5.416, "dielectric_dependent_pbe0": 7.755, "dielectric_dependent_pbe0_with_vibrations": 7.017}, "cations": {"Si": {"anions_around": 4.0, "median_bond_angstrom": 1.62}, "Ti": {"anions_around": 4.364, "median_bond_angstrom": 1.821}}, "largest_force_left_ev_angstrom": 0.032, "structure_from_learned_potential": {"lattice_angstrom": [[11.904, 0.0, 0.0], [0.0, 11.904, 0.0], [0.0, 0.0, 11.904]], "sites_fractional": [["O", 0.6369, 0.9219, 0.647], ["Si", 0.8188, 0.7268, 0.4661], ["O", 0.9339, 0.0151, 0.341], ["O", 0.2295, 0.9326, 0.2226], ["Si", 0.9226, 0.5571, 0.0369], ["O", 0.9881, 0.3458, 0.8506], ["Si", 0.2244, 0.3839, 0.567], ["O", 0.0382, 0.4893, 0.0116], ["O", 0.6885, 0.0041, 0.4436], ["Si", 0.1551, 0.0904, 0.7508], ["O", 0.5384, 0.1185, 0.2192], ["O", 0.4492, 0.3139, 0.3092], ["O", 0.6699, 0.1328, 0.631], ["Ti", 0.9868, 0.5343, 0.5483], ["O", 0.6945, 0.6304, 0.7431], ["O", 0.9606, 0.2497, 0.2556], ["O", 0.0999, 0.7599, 0.7793], ["Ti", 0.5452, 0.7426, 0.3993], ["Si", 0.1666, 0.1536, 0.5021], ["O", 0.909, 0.5232, 0.6842], ["O", 0.1864, 0.0825, 0.6173], ["Si", 0.52, 0.9064, 0.7151], ["Si", 0.7194, 0.4432, 0.1319], ["O", 0.9574, 0.6795, 0.0821], ["Ti", 0.6329, 0.9998, 0.2978], ["O", 0.4368, 0.6537, 0.0959], ["O", 0.0353, 0.1938, 0.5049], ["O", 0.7317, 0.1502, 0.2748], ["Si", 0.0504, 0.8727, 0.8372], ["Si", 0.0746, 0.2428, 0.1797], ["O", 0.714, 0.3422, 0.0399], ["O", 0.455, 0.7402, 0.5219], ["O", 0.0735, 0.6568, 0.5841], ["O", 0.4169, 0.2697, 0.095], ["O", 0.926, 0.3972, 0.4944], ["Ti", 0.5939, 0.2642, 0.2918], ["O", 0.7237, 0.3913, 0.8097], ["Ti", 0.8696, 0.1519, 0.3304], ["O", 0.8544, 0.8126, 0.3659], ["Si", 0.7104, 0.012, 0.5776], ["O", 0.8888, 0.6124, 0.4573], ["Si", 0.2117, 0.0625, 0.2551], ["Si", 0.5473, 0.0486, 0.9294], ["O", 0.525, 0.7819, 0.7678], ["O", 0.8443, 0.9989, 0.6029], ["O", 0.2, 0.3636, 0.9161], ["O", 0.8465, 0.4928, 0.1315], ["Ti", 0.4587, 0.4282, 0.6783], ["Si", 0.5646, 0.6474, 0.0508], ["O", 0.3443, 0.4898, 0.204], ["O", 0.3253, 0.1245, 0.2138], ["O", 0.5905, 0.3664, 0.6255], ["O", 0.712, 0.9356, 0.1873], ["Si", 0.9562, 0.8828, 0.3117], ["O", 0.447, 0.0577, 0.024], ["O", 0.0311, 0.1447, 0.7654], ["O", 0.2432, 0.2653, 0.4986], ["O", 0.9275, 0.8951, 0.7778], ["O", 0.835, 0.1913, 0.8691], ["O", 0.5966, 0.1728, 0.9062], ["O", 0.3504, 0.4385, 0.5738], ["O", 0.5004, 0.9964, 0.8142], ["O", 0.8837, 0.2678, 0.6664], ["Si", 0.1192, 0.7655, 0.6435], ["O", 0.8186, 0.8411, 0.015], ["O", 0.1828, 0.3136, 0.224], ["Si", 0.3849, 0.6189, 0.2169], ["Si", 0.4322, 0.1385, 0.131], ["Si", 0.6983, 0.8764, 0.0644], ["O", 0.0433, 0.8743, 0.5986], ["O", 0.4155, 0.924, 0.6295], ["O", 0.5411, 0.8812, 0.3285], ["O", 0.1285, 0.4601, 0.5172], ["O", 0.0461, 0.2738, 0.0508], ["O", 0.6233, 0.7655, 0.0815], ["Si", 0.5679, 0.6551, 0.786], ["Ti", 0.2195, 0.8192, 0.3199], ["Si", 0.2589, 0.3069, 0.806], ["Ti", 0.7112, 0.2745, 0.905], ["O", 0.305, 0.869, 0.4344], ["O", 0.5627, 0.6274, 0.9182], ["O", 0.4856, 0.6365, 0.3083], ["O", 0.1089, 0.1104, 0.1823], ["O", 0.2521, 0.7783, 0.6237], ["O", 0.824, 0.2142, 0.4717], ["O", 0.8496, 0.5678, 0.9228], ["O", 0.4837, 0.5687, 0.7238], ["O", 0.6418, 0.9645, 0.9788], ["O", 0.3882, 0.3468, 0.7891], ["Si", 0.9311, 0.273, 0.5373], ["Si", 0.0701, 0.3695, 0.9576], ["Si", 0.9434, 0.8125, 0.0605], ["Ti", 0.684, 0.2646, 0.5633], ["O", 0.1912, 0.0826, 0.389], ["O", 0.9622, 0.8768, 0.1769], ["O", 0.6072, 0.2427, 0.439], ["O", 0.1887, 0.3471, 0.6957], ["O", 0.6324, 0.5441, 0.1066], ["O", 0.2468, 0.1703, 0.8133], ["Si", 0.9131, 0.8873, 0.6415], ["Si", 0.9358, 0.2354, 0.79], ["O", 0.2784, 0.6951, 0.2538], ["O", 0.6782, 0.3836, 0.2479], ["Si", 0.3552, 0.8282, 0.5538], ["O", 0.0727, 0.829, 0.3579], ["Ti", 0.3371, 0.3409, 0.2105], ["Ti", 0.7994, 0.527, 0.7849], ["O", 0.8405, 0.7843, 0.5892], ["O", 0.6847, 0.7078, 0.4462], ["O", 0.0336, 0.8573, 0.9699], ["O", 0.1439, 0.9702, 0.8119]]}, "structure_after_r2scan": {"lattice_angstrom": [[11.81, 0.179, 0.178], [0.179, 12.025, 0.097], [0.178, 0.097, 11.881]], "sites_fractional": [["O", 0.6329, 0.9179, 0.6406], ["Si", 0.8265, 0.7262, 0.4747], ["O", 0.9363, 0.0169, 0.336], ["O", 0.2251, 0.9295, 0.2241], ["Si", 0.915, 0.559, 0.0318], ["O", 0.9811, 0.3471, 0.8476], ["Si", 0.2291, 0.383, 0.5548], ["O", 0.0324, 0.4908, 0.0022], ["O", 0.697, 0.0105, 0.4418], ["Si", 0.1529, 0.0923, 0.7481], ["O", 0.5435, 0.1205, 0.2179], ["O", 0.4438, 0.3088, 0.3066], ["O", 0.6721, 0.1266, 0.6321], ["Ti", 0.9979, 0.5337, 0.5492], ["O", 0.6846, 0.6276, 0.7379], ["O", 0.9627, 0.251, 0.2569], ["O", 0.1173, 0.7627, 0.7929], ["Ti", 0.5571, 0.7395, 0.402], ["Si", 0.1625, 0.1528, 0.4985], ["O", 0.9005, 0.5172, 0.6792], ["O", 0.1849, 0.0821, 0.614], ["Si", 0.5156, 0.9058, 0.7143], ["Si", 0.7115, 0.4447, 0.1328], ["O", 0.9516, 0.6769, 0.0793], ["Ti", 0.6361, 0.0006, 0.2984], ["O", 0.4361, 0.6712, 0.1044], ["O", 0.0276, 0.1877, 0.5038], ["O", 0.7352, 0.1543, 0.2724], ["Si", 0.057, 0.8742, 0.8433], ["Si", 0.0773, 0.246, 0.176], ["O", 0.7011, 0.3422, 0.0459], ["O", 0.4645, 0.7437, 0.5242], ["O", 0.0785, 0.6397, 0.6196], ["O", 0.4147, 0.2687, 0.0948], ["O", 0.9422, 0.3987, 0.4975], ["Ti", 0.5937, 0.2633, 0.2923], ["O", 0.7171, 0.3951, 0.8153], ["Ti", 0.8707, 0.1545, 0.3312], ["O", 0.8508, 0.8226, 0.3798], ["Si", 0.7129, 0.0069, 0.5768], ["O", 0.913, 0.622, 0.4552], ["Si", 0.2124, 0.0597, 0.2533], ["Si", 0.5476, 0.0516, 0.9235], ["O", 0.5167, 0.7818, 0.7672], ["O", 0.8467, 0.987, 0.6036], ["O", 0.1946, 0.3636, 0.9052], ["O", 0.8396, 0.4907, 0.1264], ["Ti", 0.4579, 0.4291, 0.6738], ["Si", 0.5618, 0.6546, 0.0485], ["O", 0.3553, 0.4964, 0.2049], ["O", 0.3313, 0.1126, 0.2174], ["O", 0.5947, 0.3667, 0.6268], ["O", 0.7084, 0.9377, 0.1805], ["Si", 0.9552, 0.8833, 0.317], ["O", 0.4503, 0.0599, 0.0246], ["O", 0.0274, 0.1478, 0.7645], ["O", 0.2364, 0.2636, 0.4891], ["O", 0.9328, 0.889, 0.7836], ["O", 0.8303, 0.1955, 0.875], ["O", 0.5913, 0.1759, 0.8985], ["O", 0.3584, 0.4275, 0.5623], ["O", 0.5001, 0.9975, 0.8117], ["O", 0.8767, 0.2685, 0.6672], ["Si", 0.1273, 0.7533, 0.6565], ["O", 0.8245, 0.8468, 0.0132], ["O", 0.1838, 0.3167, 0.2164], ["Si", 0.39, 0.624, 0.2252], ["Si", 0.435, 0.1386, 0.1323], ["Si", 0.6992, 0.8797, 0.0575], ["O", 0.0488, 0.8579, 0.6039], ["O", 0.4082, 0.9233, 0.6326], ["O", 0.5524, 0.8811, 0.3373], ["O", 0.1436, 0.4708, 0.5009], ["O", 0.0438, 0.278, 0.0486], ["O", 0.627, 0.7685, 0.0695], ["Si", 0.5564, 0.6533, 0.7843], ["Ti", 0.2195, 0.8215, 0.3287], ["Si", 0.2549, 0.3067, 0.7948], ["Ti", 0.7025, 0.2783, 0.909], ["O", 0.3065, 0.8732, 0.4382], ["O", 0.5511, 0.6279, 0.918], ["O", 0.4927, 0.6391, 0.3125], ["O", 0.1159, 0.1151, 0.1764], ["O", 0.259, 0.7627, 0.6209], ["O", 0.8196, 0.2294, 0.4693], ["O", 0.8419, 0.5743, 0.9195], ["O", 0.4734, 0.5684, 0.7244], ["O", 0.6466, 0.9687, 0.9697], ["O", 0.3857, 0.3434, 0.7802], ["Si", 0.9281, 0.2761, 0.5382], ["Si", 0.0642, 0.3708, 0.951], ["Si", 0.9453, 0.8104, 0.0636], ["Ti", 0.6766, 0.2569, 0.5603], ["O", 0.1867, 0.0807, 0.3865], ["O", 0.9603, 0.8652, 0.1836], ["O", 0.5963, 0.2344, 0.4404], ["O", 0.1867, 0.3499, 0.6843], ["O", 0.6259, 0.5486, 0.1065], ["O", 0.2439, 0.1718, 0.8045], ["Si", 0.9169, 0.8766, 0.648], ["Si", 0.9294, 0.2386, 0.7906], ["O", 0.2789, 0.6938, 0.2703], ["O", 0.6718, 0.3873, 0.2529], ["Si", 0.3577, 0.8275, 0.5553], ["O", 0.0706, 0.8291, 0.3678], ["Ti", 0.3379, 0.349, 0.2076], ["Ti", 0.793, 0.5276, 0.7838], ["O", 0.8441, 0.7751, 0.6009], ["O", 0.6949, 0.6972, 0.4541], ["O", 0.0403, 0.8586, 0.9772], ["O", 0.1437, 0.9742, 0.8128]]}, "run_times": ["r²SCAN and HSE06 on the channel's crystal in our DFT code (4 atoms): 11 s on 16 vCPUs (Intel Xeon).", "melt, quench and vibrations of the glass with PET-MAD, 6 runs (111 atoms): 951 to 2,157 s each on 4 vCPUs (AMD EPYC, Intel Xeon).", "r²SCAN relaxation of the glass in our DFT code, 6 runs (111 atoms): 108 to 285 s each on 16 vCPUs (AMD EPYC).", "levels of the glass in our DFT code, once with HSE06 and twice with dielectric-dependent PBE0, 6 runs (111 atoms): 272 to 908 s each on 16 vCPUs (AMD EPYC, Intel Xeon).", "melt and quench of the insulator on the channel with PET-MAD, 10 runs (297 atoms): 1,196 to 1,668 s each on 16 vCPUs (AMD EPYC).", "r²SCAN relaxation of the stack in our DFT code, 10 runs (387 atoms): 305 to 554 s each on 16 vCPUs (AMD EPYC)."]}